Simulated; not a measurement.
{"formula": "GdRu2B2", "space_group": "Fddd", "property": "Mössbauer parameters", "of": {"nucleus": "99Ru"}, "method": {"name": "r²SCAN", "program": "dft", "known_error": "In our tests its isomer shifts missed 11 measured ones by 0.06 mm/s on average, of a range of 1.9."}, "notes": ["The parameters are for atoms at rest. Velocities are for the γ ray of 89.4 keV. The coupling is eQVzz, for the excited level's tabulated quadrupole moment Q of +231 mb (Stone, IAEA, INDC(NDS)-0833, 2021).", "The hyperfine field rests on the calculated magnetic order, leaves out its orbital and dipolar parts, which can be as large, and isn't given as a value. In our tests on two oxides, with parallel spins, it was 0.9 and 2.9 times the measured one.", "The isomer shift is against Ru metal, from the density at the nucleus by a straight line that is fitted to the measured shifts of 11 sites. Four of those are complex ions, which we calculated in salts of our own choice. We haven't compared this nucleus's calculated couplings with measured ones.", "Spin–orbit coupling is left out, which can move the gradients at and beside Gd. In our tests it moved some heavy elements' by next to nothing, and Bi's in Bi₂Se₃ by over half.", "The gradients are those of the magnetic state, whose order, uneven filling of the orbitals or slight distortion can give a site a gradient or an asymmetry that the structure's symmetry forbids.", "The remaining notes are on the crystal's structure and ground state.", "r²SCAN can choose the wrong magnetic order in a metal."], "caution": "The crystal's structure or ground state is in some doubt; see the notes after the results.", "structure": {"origin_choice": 2, "cell": {"a": 6.58, "b": 8.953, "c": 9.785}, "sites": [["Gd", "8a", 0.125, 0.125, 0.125], ["Ru", "16g", 0.125, 0.125, 0.487], ["B", "16f", 0.125, 0.4382, 0.125]], "relaxed_in": "r²SCAN", "starting_structure": "a calculated one from the Materials Project"}, "values": {"sites": {"Ru": {"isomer_shift_mm_per_s": 0.02, "quadrupole_coupling_mm_per_s": 0.87, "Vzz_1e21_V_per_m2": 11.3, "asymmetry": 0.67, "Vzz_axis": "at 62° to its shortest bond (to B)", "contact_hyperfine_field_T": null}}}, "ground_state": {"method": "r²SCAN", "program": "dft", "energy_above_hull_meV_per_atom": 0, "magnetic_order": "ferromagnetic", "kind_of_order_is_decided_in_this_method": false}, "notes_on_the_results": {"notes": ["At Ru the calculation gives a contact hyperfine field of −4.8 T, counted as positive along the crystal's net spin moment.", "By Löwdin's projections, Ru's d orbitals hold 7.25 electrons, and dxy + dx²−y² − (dxz + dyz)/2 − dz² is −0.19, with z along the axis of Vzz. These counts move charge from anions to cations, so they compare only between sites with like neighbours, and to about 0.03 electron. A positive imbalance makes Vzz more positive, but uneven p orbitals, which aren't counted, often outweigh it.", "The remaining notes are on the crystal's structure and ground state.", "The magnetic order is undecided, since the lowest states are too close to rank with confidence."]}, "run_times": {"this_property": ["r²SCAN single point with electric field gradients, 2 runs (10 atoms, spin-polarised): 57 s (1,372 k-points) and 92 s (2,916 k-points) on 16 vCPUs (AMD EPYC).", "r²SCAN single point (10 atoms, 720 k-points, spin-polarised): 35 s on 16 vCPUs (AMD EPYC).", "Together these used 49 vCPU-minutes."]}}